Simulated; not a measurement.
{"formula": "HfTiNi2Ge4", "space_group": "P4mm", "property": "orbital make-up of the electronic states", "method": {"name": "r²SCAN, with Löwdin's projections of the states", "program": "our DFT code", "known_error": "In our tests on 61 crystals, our DFT code and VASP agreed within 0.05 eV on a centre and 1 point on a share nine times in ten, but another choice of orbitals often changes a share by 10 to 60% of itself, and typically moves a centre by 0.1 eV, or by 0.3 for an early metal's d and 0.7 for a metal's p."}, "notes": ["Our DFT code projects the states on free atoms' orbitals, made orthogonal by Löwdin's method, and our own script averages over energy, so counts and shares are approximate.", "A shell's centre is the mean energy of the middle 80% of its filled states, over all its element's atoms, and its marks are the means around their 10% and 90% points. Its count includes its share of the bonds, so a formally empty shell has one too.", "Energies are from the Fermi level, and states are counted down to −12 eV, or −17 for Hf 5d, Ti 3d, Ge 4s and Ge 4p. A shell may have gaps between its marks, so its centre is a mean and needn't be a level. Weight in a distant band can pull a mark far out, and the centre too.", "Densities of states are of both spins, and are converged to about 5%, except beside narrow peaks and in dips. Those at the Fermi level are averaged over about 0.1 eV, so beside a steep edge they take in its tail.", "The rest of the states lies in shells that aren't named, such as most elements' outer s, or in no orbital, as between the atoms. Most metals' empty p shells aren't projected on, so their neighbours' counts and shares take in part of that weight.", "These states are calculated without spin–orbit coupling, which would split Hf 5d."], "caution": "The crystal's structure or ground state is in some doubt; see the notes after the results.", "structure": {"cell": {"a": 3.724, "c": 8.735}, "sites": [["Hf", "1a", 0, 0, 0], ["Ti", "1b", 0.5, 0.5, 0.4828], ["Ni", "2c", 0.5, 0, 0.7333], ["Ge", "1a", 0, 0, 0.5637], ["Ge", "1b", 0.5, 0.5, 0.9018], ["Ge", "2c", 0.5, 0, 0.2493]], "relaxed_in": "r²SCAN", "starting_structure": "a calculated one from the Open Quantum Materials Database"}, "values": {"filled_shells": {"Hf 5d": {"electrons_per_atom": 3.2, "centre_eV": -2.85, "lower_mark_eV": -8.0, "upper_mark_eV": -0.5}, "Ti 3d": {"electrons_per_atom": 3.0, "centre_eV": -1.94, "lower_mark_eV": -5.8, "upper_mark_eV": -0.3}, "Ni 3d": {"electrons_per_atom": 8.8, "centre_eV": -2.44, "lower_mark_eV": -4.1, "upper_mark_eV": -1.1}, "Ge 4s": {"electrons_per_atom": 1.4, "centre_eV": -9.03, "lower_mark_eV": -11.6, "upper_mark_eV": -3.8}, "Ge 4p": {"electrons_per_atom": 2.9, "centre_eV": -3.64, "lower_mark_eV": -7.8, "upper_mark_eV": -1.1}}, "states_at_the_fermi_level_per_eV_per_atom": 0.58, "mean_states_per_eV_per_atom_in_ranges_from_the_fermi_level": {"−1.5 to 0 eV": 0.63, "−0.3 to 0 eV": 0.5, "0 to 0.3 eV": 0.55, "0 to 1.5 eV": 0.41}, "shares_at_the_fermi_level_percent": {"Ni 3d": 29, "Ti 3d": 28, "Ge 4p": 21, "Hf 5d": 16, "Ge 4s": 2, "the rest": 4}, "states_at_the_fermi_level_per_eV_per_atom_of_its_element": {"Hf 5d": 0.75, "Ti 3d": 1.29, "Ni 3d": 0.66, "Ge 4s": 0.026, "Ge 4p": 0.25}}, "ground_state": {"method": "r²SCAN", "program": "our DFT code", "energy_above_hull_meV_per_atom": 109, "magnetic_order": "ferromagnetic", "kind_of_order_is_decided_in_this_method": false}, "notes_on_the_results": {"notes": ["Within 1.5 eV of the Fermi level the density of states, per eV and atom and averaged over about 0.1 eV, is highest (1.18) at the lower end of that range. Within 1.5 eV of the Fermi level it is lowest (0.25) at +1.25 eV.", "The remaining notes are on the crystal's structure and ground state.", "The magnetic order is undecided, since the lowest states are too close to rank with confidence. DFT often gives a metal weak moments that the real one lacks, so this one's may not be real."]}, "run_times": {"this_property": ["Our DFT code, r²SCAN single point with density of states (8 atoms, 400 k-points, 2,592-point k-mesh for the density of states, spin-polarised): 83 s on 16 vCPUs (AMD EPYC)."]}}